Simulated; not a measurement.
{"series": "P on S in HfS₂", "what_changes": "the dopant's concentration, and with it the shape of its ordered array", "about": "These values are gathered from the members' own records, and the series may have further members that aren't given here. A pair of members is compared in the methods that have both. The methods disagree on it if two put it in opposite orders, each by more than any stated margin, and it's otherwise too close to tell if one is within that margin. Signs are counted likewise. A percentage is null where the mean size is within the margin. Agreement between methods doesn't show that they're right.", "quantities": [{"quantity": "free electrons for each dopant, with holes negative", "methods_and_checks": ["Plane-wave PAW calculations in VASP 6.6.1 (our patched build) of ordered supercells with the undoped lattice, on r²SCAN's structures (with rVV10 in a layered host), with no spin–orbit coupling. Our own script unfolds their bands onto the host's."], "members": [{"member": "1.04% of the S sites (3.1×10²⁰ cm⁻³)", "note": "In r²SCAN, TASK and LAK it has a moment. In r²SCAN, TASK and LAK other states lie between the host's edges, so the cell's own gap is narrower.", "r²SCAN": 0.0, "TASK": 0.0, "LAK": 0.0}, {"member": "2.08% of the S sites (6.2×10²⁰ cm⁻³)", "note": "In HSE06, r²SCAN, TASK and LAK it has a moment. In HSE06, r²SCAN, TASK and LAK a band edge isn't well defined.", "HSE06": 0.0, "r²SCAN": 0.0, "TASK": 0.0, "LAK": 0.0}, {"member": "5.56% of the S sites (1.7×10²¹ cm⁻³)", "note": "In HSE06, TASK and LAK it has a moment. In r²SCAN its carriers are neither clearly free nor clearly bound. In HSE06, r²SCAN and LAK a band edge isn't well defined.", "HSE06": 0.0, "TASK": -1.0, "LAK": -1.0}], "agreement": {"margin": 0.15, "all methods": {"on_each_member's_sign": {"agree": 0, "disagree": 0, "too_close_to_tell": 3}, "on_each_pair's_order": {"agree": 1, "disagree": 0, "too_close_to_tell": 2}}, "LAK against TASK": {"on_each_member's_sign": {"agree": 1, "disagree": 0, "too_close_to_tell": 2}, "on_each_pair's_order": {"agree": 2, "disagree": 0, "too_close_to_tell": 1}, "mean_difference": 0.0, "mean_absolute_difference_as_percent_of_the_mean_size": 0.0, "mean_absolute_difference_in_changes_between_members_as_percent_of_their_mean_size": 0.0}, "r²SCAN against TASK": {"on_each_member's_sign": {"agree": 0, "disagree": 0, "too_close_to_tell": 2}, "on_each_pair's_order": {"agree": 0, "disagree": 0, "too_close_to_tell": 1}, "mean_difference": 0.0, "mean_absolute_difference_as_percent_of_the_mean_size": null, "mean_absolute_difference_in_changes_between_members_as_percent_of_their_mean_size": null}, "HSE06 against TASK": {"on_each_member's_sign": {"agree": 0, "disagree": 0, "too_close_to_tell": 2}, "on_each_pair's_order": {"agree": 0, "disagree": 0, "too_close_to_tell": 1}, "mean_difference": 0.5, "mean_absolute_difference_as_percent_of_the_mean_size": 100.0, "mean_absolute_difference_in_changes_between_members_as_percent_of_their_mean_size": 100.0}}}, {"quantity": "the gap between the cell's own filled and empty bands, at the undoped lattice, in eV", "methods_and_checks": ["Plane-wave PAW calculations in VASP 6.6.1 (our patched build) of ordered supercells with the undoped lattice, on r²SCAN's structures (with rVV10 in a layered host), with no spin–orbit coupling. Our own script unfolds their bands onto the host's. It's over the k-points that were run, and counts the dopant's own bands. It's negative where they overlap, and isn't given where the carriers are clearly free or a band is partly filled."], "members": [{"member": "1.04% of the S sites (3.1×10²⁰ cm⁻³)", "note": "In r²SCAN, TASK and LAK it has a moment. In r²SCAN, TASK and LAK other states lie between the host's edges, so the cell's own gap is narrower.", "r²SCAN": 0.398, "TASK": 0.463, "LAK": 0.585}, {"member": "2.08% of the S sites (6.2×10²⁰ cm⁻³)", "note": "In HSE06, r²SCAN, TASK and LAK it has a moment. In HSE06, r²SCAN, TASK and LAK a band edge isn't well defined.", "HSE06": 0.803, "r²SCAN": 0.33, "TASK": 0.41, "LAK": 0.53}, {"member": "5.56% of the S sites (1.7×10²¹ cm⁻³)", "note": "In HSE06, TASK and LAK it has a moment. In r²SCAN its carriers are neither clearly free nor clearly bound. In HSE06, r²SCAN and LAK a band edge isn't well defined.", "HSE06": 0.427}], "agreement": {"margin": 0.01, "all methods": {"on_each_member's_sign": {"agree": 2, "disagree": 0}, "on_each_pair's_order": {"agree": 1, "disagree": 0}}, "TASK against r²SCAN": {"on_each_member's_sign": {"agree": 2, "disagree": 0}, "on_each_pair's_order": {"agree": 1, "disagree": 0}, "mean_difference": 0.0725, "mean_absolute_difference_as_percent_of_the_mean_size": 19.9, "mean_absolute_difference_in_changes_between_members_as_percent_of_their_mean_size": 22.1}, "LAK against r²SCAN": {"on_each_member's_sign": {"agree": 2, "disagree": 0}, "on_each_pair's_order": {"agree": 1, "disagree": 0}, "mean_difference": 0.193, "mean_absolute_difference_as_percent_of_the_mean_size": 53.2, "mean_absolute_difference_in_changes_between_members_as_percent_of_their_mean_size": 19.1}}}, {"quantity": "the change in the gap between the host's band edges, at the undoped lattice, in eV", "methods_and_checks": ["Plane-wave PAW calculations in VASP 6.6.1 (our patched build) of ordered supercells with the undoped lattice, on r²SCAN's structures (with rVV10 in a layered host), with no spin–orbit coupling. Our own script unfolds their bands onto the host's. None of these functionals has the carriers' dynamical screening, which narrows a real doped crystal's gap, and only the hybrid has part of their exchange. The gap's narrowing by carriers missed our check: for Si in β-Ga₂O₃ and Zn in GaAs, HSE06 gave only about 12% of that inferred from measurements, and the meta-GGAs about 5%. For 11 isovalent dopants in tetrahedral hosts and In₂O₃, HSE06's change of gap, with the lattice free, always had the measured sign, and a median error of 0.02 eV, or 18% (15 to 34% in the meta-GGAs). It missed our check on the differences between one host's dopants. The array's shape matters. For 147 dopants in two shapes of cell, scaled to one concentration, r²SCAN's change of gap differed by a median of 0.012 eV (28% of it), and for one in ten by over 0.04 eV, or more than its own size. The edges are the host's own, at a point 0.17 Å⁻¹ from Γ and at L, and each is the mean of any states that the dopant splits, at one k-point of the cell. Its own states, a split-off one or another valley may lie further into the gap."], "members": [{"member": "1.04% of the S sites (3.1×10²⁰ cm⁻³)", "note": "In r²SCAN, TASK and LAK it has a moment. In r²SCAN, TASK and LAK other states lie between the host's edges, so the cell's own gap is narrower.", "r²SCAN": 0.003, "TASK": -0.014, "LAK": 0.001}, {"member": "2.08% of the S sites (6.2×10²⁰ cm⁻³)", "note": "In HSE06, r²SCAN, TASK and LAK it has a moment. In HSE06, r²SCAN, TASK and LAK a band edge isn't well defined."}, {"member": "5.56% of the S sites (1.7×10²¹ cm⁻³)", "note": "In HSE06, TASK and LAK it has a moment. In r²SCAN its carriers are neither clearly free nor clearly bound. In HSE06, r²SCAN and LAK a band edge isn't well defined.", "TASK": -0.345}]}, {"quantity": "the change in the gap once the lattice is free, in eV", "methods_and_checks": ["Plane-wave PAW calculations in VASP 6.6.1 (our patched build) of ordered supercells with the undoped lattice, on r²SCAN's structures (with rVV10 in a layered host), with no spin–orbit coupling. Our own script unfolds their bands onto the host's. None of these functionals has the carriers' dynamical screening, which narrows a real doped crystal's gap, and only the hybrid has part of their exchange. The gap's narrowing by carriers missed our check: for Si in β-Ga₂O₃ and Zn in GaAs, HSE06 gave only about 12% of that inferred from measurements, and the meta-GGAs about 5%. For 11 isovalent dopants in tetrahedral hosts and In₂O₃, HSE06's change of gap, with the lattice free, always had the measured sign, and a median error of 0.02 eV, or 18% (15 to 34% in the meta-GGAs). It missed our check on the differences between one host's dopants. The array's shape matters. For 147 dopants in two shapes of cell, scaled to one concentration, r²SCAN's change of gap differed by a median of 0.012 eV (28% of it), and for one in ten by over 0.04 eV, or more than its own size. The edges are the host's own, at a point 0.17 Å⁻¹ from Γ and at L, and each is the mean of any states that the dopant splits, at one k-point of the cell. Its own states, a split-off one or another valley may lie further into the gap. To that is added the undoped host's change of gap, in r²SCAN+rVV10, under the strain that would free the doped cell."], "members": [{"member": "1.04% of the S sites (3.1×10²⁰ cm⁻³)", "note": "In r²SCAN, TASK and LAK it has a moment. In r²SCAN, TASK and LAK other states lie between the host's edges, so the cell's own gap is narrower.", "r²SCAN": -0.003, "TASK": -0.021, "LAK": -0.005}, {"member": "2.08% of the S sites (6.2×10²⁰ cm⁻³)", "note": "In HSE06, r²SCAN, TASK and LAK it has a moment. In HSE06, r²SCAN, TASK and LAK a band edge isn't well defined."}, {"member": "5.56% of the S sites (1.7×10²¹ cm⁻³)", "note": "In HSE06, TASK and LAK it has a moment. In r²SCAN its carriers are neither clearly free nor clearly bound. In HSE06, r²SCAN and LAK a band edge isn't well defined.", "TASK": -0.419}]}, {"quantity": "the lattice's mean linear strain over the dopants' density, in Å³", "methods_and_checks": ["r²SCAN+rVV10 in VASP 6.6.1 (our patched build): the stress of an ordered supercell, relaxed at the undoped lattice, over the host's stiffness. Against measured lattices, for 17 dopants in Si, Ge, diamond, GaAs, GaSb and two oxides, the median error in the strain over the dopants' density was 0.25 Å³, or 9%, with every sign right, which passed our check. In those oxides, Nb's in SrTiO₃ was 1% too large, and Sn's in In₂O₃ 37% too small. It has no layered host."], "members": [{"member": "1.04% of the S sites (3.1×10²⁰ cm⁻³)", "note": "In r²SCAN, TASK and LAK it has a moment. In r²SCAN, TASK and LAK other states lie between the host's edges, so the cell's own gap is narrower.", "r²SCAN+rVV10": -1.15}, {"member": "2.08% of the S sites (6.2×10²⁰ cm⁻³)", "note": "In HSE06, r²SCAN, TASK and LAK it has a moment. In HSE06, r²SCAN, TASK and LAK a band edge isn't well defined.", "r²SCAN+rVV10": -1.06}, {"member": "5.56% of the S sites (1.7×10²¹ cm⁻³)", "note": "In HSE06, TASK and LAK it has a moment. In r²SCAN its carriers are neither clearly free nor clearly bound. In HSE06, r²SCAN and LAK a band edge isn't well defined.", "r²SCAN+rVV10": -3.07}]}, {"quantity": "the strain across c over the dopants' density, in Å³", "methods_and_checks": ["r²SCAN+rVV10 in VASP 6.6.1 (our patched build): the stress of an ordered supercell, relaxed at the undoped lattice, over the host's stiffness. Against measured lattices, for 17 dopants in Si, Ge, diamond, GaAs, GaSb and two oxides, the median error in the strain over the dopants' density was 0.25 Å³, or 9%, with every sign right, which passed our check. In those oxides, Nb's in SrTiO₃ was 1% too large, and Sn's in In₂O₃ 37% too small. It has no layered host."], "members": [{"member": "1.04% of the S sites (3.1×10²⁰ cm⁻³)", "note": "In r²SCAN, TASK and LAK it has a moment. In r²SCAN, TASK and LAK other states lie between the host's edges, so the cell's own gap is narrower.", "r²SCAN+rVV10": 2.03}, {"member": "2.08% of the S sites (6.2×10²⁰ cm⁻³)", "note": "In HSE06, r²SCAN, TASK and LAK it has a moment. In HSE06, r²SCAN, TASK and LAK a band edge isn't well defined.", "r²SCAN+rVV10": 2.04}, {"member": "5.56% of the S sites (1.7×10²¹ cm⁻³)", "note": "In HSE06, TASK and LAK it has a moment. In r²SCAN its carriers are neither clearly free nor clearly bound. In HSE06, r²SCAN and LAK a band edge isn't well defined.", "r²SCAN+rVV10": 1.1}]}, {"quantity": "the strain along c over the dopants' density, in Å³", "methods_and_checks": ["r²SCAN+rVV10 in VASP 6.6.1 (our patched build): the stress of an ordered supercell, relaxed at the undoped lattice, over the host's stiffness. Against measured lattices, for 17 dopants in Si, Ge, diamond, GaAs, GaSb and two oxides, the median error in the strain over the dopants' density was 0.25 Å³, or 9%, with every sign right, which passed our check. In those oxides, Nb's in SrTiO₃ was 1% too large, and Sn's in In₂O₃ 37% too small. It has no layered host."], "members": [{"member": "1.04% of the S sites (3.1×10²⁰ cm⁻³)", "note": "In r²SCAN, TASK and LAK it has a moment. In r²SCAN, TASK and LAK other states lie between the host's edges, so the cell's own gap is narrower.", "r²SCAN+rVV10": -7.51}, {"member": "2.08% of the S sites (6.2×10²⁰ cm⁻³)", "note": "In HSE06, r²SCAN, TASK and LAK it has a moment. In HSE06, r²SCAN, TASK and LAK a band edge isn't well defined.", "r²SCAN+rVV10": -7.26}, {"member": "5.56% of the S sites (1.7×10²¹ cm⁻³)", "note": "In HSE06, TASK and LAK it has a moment. In r²SCAN its carriers are neither clearly free nor clearly bound. In HSE06, r²SCAN and LAK a band edge isn't well defined.", "r²SCAN+rVV10": -11.4}]}]}